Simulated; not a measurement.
{"material": "amorphous SiO₂/largely crystalline HfO₂ with an oxide layer of In, at 3.6×10¹⁴ cations/cm²", "family": "thinner and thicker dipole layers between amorphous silica and largely crystalline hafnia", "design": {"dopant": "In", "codopant": null, "share": 50, "cations": 4}, "added_cations_1e14_per_cm2": {"In": 3.63}, "method": "Learned potentials made this structure. NEP89 quenched the two films, and PET-MAD relaxed them, and then, with every mass set to 25 u, melted the middle of the stack at 5000 K, held it at 3200 K for 4.5 ps, cooled it to 1400 K in 9 ps and then to 100 K, and relaxed it. r²SCAN at 500 eV (PAW, Γ point, dipole correction) then relaxed it for up to 12 steps, towards 0.12 eV/Å. Atoms tagged 0 stayed where the potentials put them, and those tagged 2 moved as one body. The undoped stacks' and crystalline oxides' values were calculated beforehand in the DFT code, with the same PAW files. A threshold shift is the vacuum step of a blank, which is the same stack with a layer of HfO₂, less this stack's. The blank's layer has as many cations as this one. What HSE06 adds to the blank is taken from a blank with eight. No cell was tested for whether bonds still join the silica to the hafnia.", "check_against_measurements": "At this dose the method failed its check. With La, Al and Y, mean shifts from the blank were 0.165 V off, where predicting no shift gives 0.166, though the three came out in the measured order. From the stack with no layer, which wasn't the check's zero, they were 0.05 V off. The measured values were interpolated or scaled from other doses, and the other elements and quantities are unchecked at this one. No measured shift was compared for In.", "limits": "There is no silicon channel, gate metal or fixed charge, and the layer was put at the interface by hand. The potentials have no explicit long-range electrostatics. PET-MAD's energies favour large dipoles more than r²SCAN's do, so it probably exaggerates differences between layers. The slab's free faces can set its gap. The melt's height is fixed by an assumed volume for each oxide, which the added thickness mostly repeats.", "note": "This is one small glass. Its step scatters from glass to glass by 0.6 to 1.2 V, depending on the layer, so only the mean of many is a prediction. A state's shares are as the DFT code divides it among the atoms, and another division would give other shares.", "zero_of_the_shifts": "The blank only adds HfO₂ to HfO₂, which should shift nothing, yet its vacuum step lies 0.21 ± 0.05 V from that of the stack with no layer, for an unknown cause. So the zero of these shifts is unsure by about that much, and those from the blank were mostly more negative than the measured ones. This layer's mean shift is negative from the blank and positive from the stack with no layer, so the calculation doesn't show which way it moves a threshold.", "threshold_shift_of_all_cells_V": {"mean": -0.152, "standard_error": 0.062, "cells": 127, "mean_from_the_stack_with_no_layer": 0.06}, "r2SCAN": {"vacuum_step_hafnia_less_silica_eV": -0.43, "slab_gap_eV": 3.312, "highest_filled_state_shares": {"Si": 0.0, "O": 0.94, "Hf": 0.04, "In": 0.01}, "lowest_empty_state_shares": {"Si": 0.02, "O": 0.55, "Hf": 0.17, "In": 0.26}, "threshold_shift_V": -0.891, "largest_force_left_eV_per_angstrom": 0.243, "dopants": {"In": {"effective_coordination_number": 5.25, "oxygen_bond_angstrom": 2.164, "share_of_its_oxygens_on_Si": 0.23, "share_of_its_oxygens_on_Hf": 0.95}}, "Si_O_Si_bridges": 42, "oxygens_on_one_Si": 12, "O_O_bonds": 0}, "structure_from_the_learned_potentials": {"cell_angstrom": [10.5, 10.5, 28.0], "elements": "Si Si O O O O Si Si O Si Si Si O O Si O O O O O Si Si Si O Si Si O O Si Si O Si O O O O O Si Si O O O O O O O O O O O Si O Si O O O Si O O O Si O O O O O O O O Si Si O O O O O Hf Hf Hf O O O Hf O O O O O Hf O Hf O Hf O O O O Hf O O Hf O Hf Hf Hf O O Hf Hf O Hf O O O O O Hf O O O O O Hf Hf Hf O Hf O Hf O O O O O O Hf O O O O O Hf O Hf In O In In O O O O In O", "tags": "1110111010001000001010101001111100010000111001100100101001011110011001011121111112121222212121211222122211121122221211122121211222111122222211211111111111", "positions_angstrom": [[0.134, 0.601, 11.061], [8.089, 1.046, 9.263], [2.109, 5.822, 9.749], [2.651, 1.291, 7.334], [3.366, 9.769, 11.313], [0.496, 4.529, 12.652], [3.779, 0.364, 12.459], [8.625, 1.405, 6.225], [9.694, 6.784, 12.168], [2.862, 2.906, 7.265], [1.826, 6.92, 8.618], [10.411, 3.842, 6.175], [2.449, 0.776, 13.285], [6.499, 3.457, 7.498], [7.624, 4.631, 7.542], [4.256, 3.054, 6.343], [7.015, 5.874, 6.718], [8.949, 10.359, 5.802], [8.164, 8.677, 12.871], [7.37, 8.236, 5.677], [9.241, 9.819, 13.27], [3.783, 0.12, 7.372], [2.453, 4.271, 9.998], [3.461, 9.398, 6.341], [8.175, 7.434, 11.822], [7.291, 8.768, 8.883], [8.755, 1.414, 7.868], [0.667, 6.246, 14.634], [6.325, 3.166, 17.522], [7.556, 3.834, 10.324], [8.412, 0.668, 13.485], [4.745, 3.368, 11.978], [2.096, 7.242, 5.472], [6.136, 8.044, 7.993], [7.091, 1.838, 5.739], [4.973, 3.965, 13.465], [9.135, 4.276, 7.088], [0.604, 6.722, 5.959], [6.324, 7.329, 6.529], [3.176, 3.6, 8.723], [0.165, 1.979, 11.942], [10.417, 9.908, 12.114], [7.317, 2.334, 9.803], [7.843, 4.937, 9.106], [9.776, 2.42, 5.593], [7.751, 8.002, 10.305], [1.722, 8.348, 9.455], [1.421, 3.504, 6.758], [3.222, 7.095, 7.794], [8.935, 5.1, 14.093], [3.409, 7.758, 6.316], [8.639, 8.682, 7.924], [10.241, 5.805, 13.381], [4.869, 7.239, 5.807], [5.336, 4.422, 17.2], [10.0, 7.893, 5.694], [8.78, 8.806, 6.275], [1.411, 0.36, 10.095], [7.026, 10.352, 9.131], [7.133, 6.303, 12.285], [10.494, 3.523, 11.493], [6.242, 3.934, 11.347], [0.977, 3.626, 10.213], [5.224, 0.85, 7.147], [3.758, 9.966, 8.833], [8.913, 3.872, 11.225], [3.5, 4.074, 11.217], [0.204, 5.249, 5.338], [0.657, 6.54, 7.576], [2.552, 9.692, 9.912], [5.748, 2.313, 6.626], [9.288, 0.629, 10.206], [0.976, 2.779, 18.818], [6.076, 2.512, 19.01], [7.859, 2.53, 22.656], [6.185, 9.76, 15.684], [1.209, 6.009, 16.607], [4.346, 5.749, 15.88], [1.982, 9.164, 17.396], [8.835, 9.367, 18.785], [2.767, 9.575, 15.477], [2.609, 6.034, 22.65], [7.101, 5.964, 17.307], [10.3, 2.532, 22.599], [8.528, 0.443, 16.626], [7.861, 6.028, 22.651], [2.602, 9.533, 22.654], [10.254, 7.785, 20.642], [9.005, 7.781, 22.229], [0.907, 9.404, 19.041], [6.418, 9.529, 21.129], [6.382, 5.64, 15.247], [9.006, 0.778, 22.231], [0.787, 5.996, 18.741], [7.531, 4.276, 20.84], [3.687, 9.598, 18.336], [8.268, 7.59, 16.949], [3.752, 0.781, 22.229], [5.004, 0.78, 20.644], [7.534, 0.777, 20.843], [1.81, 2.712, 17.04], [5.005, 7.779, 20.642], [3.752, 7.782, 22.226], [3.755, 4.282, 22.231], [7.483, 9.387, 17.251], [6.174, 9.677, 18.788], [0.712, 2.274, 15.209], [1.169, 6.034, 21.123], [6.871, 4.791, 13.578], [0.007, 4.261, 16.781], [6.419, 6.028, 21.128], [7.532, 7.781, 20.841], [5.004, 4.28, 20.646], [10.256, 0.781, 20.643], [0.453, 7.887, 16.928], [10.301, 6.033, 22.596], [4.558, 8.8, 14.934], [4.533, 1.746, 11.922], [2.654, 4.521, 16.308], [2.282, 7.785, 20.835], [2.284, 0.784, 20.838], [1.138, 0.51, 16.921], [6.418, 2.527, 21.129], [1.226, 0.344, 14.776], [1.166, 9.534, 21.124], [3.434, 1.846, 17.659], [4.888, 0.85, 18.505], [10.296, 9.534, 22.599], [1.169, 2.533, 21.126], [2.607, 2.533, 22.655], [7.769, 3.943, 17.23], [6.133, 6.291, 18.988], [8.692, 5.876, 18.697], [8.864, 2.333, 18.858], [5.043, 9.529, 22.597], [9.006, 4.278, 22.227], [5.049, 2.529, 22.603], [5.051, 6.033, 22.602], [7.854, 9.53, 22.662], [2.283, 4.283, 20.84], [4.078, 6.986, 14.379], [9.654, 4.056, 18.672], [10.255, 4.279, 20.641], [9.804, 7.603, 18.599], [7.121, 1.032, 15.027], [4.787, 10.043, 13.424], [4.676, 7.762, 18.596], [9.426, 3.344, 15.191], [5.991, 1.761, 16.744], [10.227, 9.614, 14.557], [2.987, 7.058, 17.088], [7.531, 3.01, 14.498], [9.901, 0.639, 18.472], [5.46, 7.421, 16.68]]}, "structure_after_r2SCAN": {"cell_angstrom": [10.5, 10.5, 28.0], "elements": "Si Si O O O O Si Si O Si Si Si O O Si O O O O O Si Si Si O Si Si O O Si Si O Si O O O O O Si Si O O O O O O O O O O O Si O Si O O O Si O O O Si O O O O O O O O Si Si O O O O O Hf Hf Hf O O O Hf O O O O O Hf O Hf O Hf O O O O Hf O O Hf O Hf Hf Hf O O Hf Hf O Hf O O O O O Hf O O O O O Hf Hf Hf O Hf O Hf O O O O O O Hf O O O O O Hf O Hf In O In In O O O O In O", "tags": "1110111010001000001010101001111100010000111001100100101001011110011001011121111112121222212121211222122211121122221211122121211222111122222211211111111111", "positions_angstrom": [[0.135, 0.613, 11.078], [8.12, 1.013, 9.277], [2.059, 5.819, 9.734], [2.651, 1.291, 7.334], [3.448, 9.79, 11.318], [0.523, 4.589, 12.52], [3.76, 0.528, 12.359], [8.625, 1.405, 6.225], [9.61, 6.727, 12.046], [2.862, 2.906, 7.265], [1.826, 6.92, 8.618], [10.411, 3.842, 6.175], [2.394, 0.991, 13.052], [6.499, 3.457, 7.498], [7.624, 4.631, 7.542], [4.256, 3.054, 6.343], [7.015, 5.874, 6.718], [8.949, 10.359, 5.802], [8.123, 8.638, 12.796], [7.37, 8.236, 5.677], [9.025, 9.887, 13.246], [3.783, 0.12, 7.372], [2.366, 4.266, 9.952], [3.461, 9.398, 6.341], [8.14, 7.417, 11.734], [7.291, 8.768, 8.883], [8.755, 1.414, 7.868], [0.482, 6.377, 14.468], [6.106, 3.318, 17.16], [7.528, 3.84, 10.309], [8.11, 0.683, 13.161], [4.661, 3.477, 11.899], [2.096, 7.242, 5.472], [6.136, 8.044, 7.993], [7.091, 1.838, 5.739], [4.823, 4.119, 13.369], [9.135, 4.276, 7.088], [0.604, 6.722, 5.959], [6.324, 7.329, 6.529], [3.176, 3.6, 8.723], [0.084, 2.028, 11.863], [10.436, 10.067, 12.309], [7.383, 2.314, 9.835], [7.843, 4.937, 9.106], [9.776, 2.42, 5.593], [7.759, 8.017, 10.248], [1.748, 8.344, 9.472], [1.421, 3.504, 6.758], [3.222, 7.095, 7.794], [8.853, 4.937, 13.951], [3.409, 7.758, 6.316], [8.639, 8.682, 7.924], [10.123, 5.745, 13.275], [4.869, 7.239, 5.807], [5.123, 4.574, 16.821], [10.0, 7.893, 5.694], [8.78, 8.806, 6.275], [1.436, 0.331, 10.159], [7.026, 10.352, 9.131], [7.047, 6.319, 12.095], [10.446, 3.57, 11.425], [6.15, 3.978, 11.235], [0.884, 3.616, 10.094], [5.224, 0.85, 7.147], [3.758, 9.966, 8.833], [8.86, 3.922, 11.227], [3.364, 4.114, 11.196], [0.204, 5.249, 5.338], [0.657, 6.54, 7.576], [2.584, 9.677, 9.938], [5.748, 2.313, 6.626], [9.327, 0.489, 10.172], [0.76, 2.873, 18.506], [5.867, 2.729, 18.67], [7.658, 2.763, 22.336], [6.108, 9.768, 15.454], [1.006, 6.118, 16.405], [4.137, 5.815, 15.478], [1.77, 9.286, 17.034], [8.798, 9.738, 18.438], [2.514, 9.647, 15.087], [2.408, 6.267, 22.33], [6.905, 6.229, 16.957], [10.1, 2.766, 22.279], [8.378, 1.101, 16.217], [7.66, 6.261, 22.331], [2.402, 9.766, 22.334], [10.054, 8.018, 20.322], [8.805, 8.015, 21.909], [0.826, 9.652, 18.722], [6.218, 9.762, 20.809], [6.279, 5.837, 14.962], [8.806, 1.012, 21.911], [0.561, 6.198, 18.489], [7.331, 4.509, 20.519], [3.572, 9.771, 17.804], [7.922, 7.992, 16.798], [3.552, 1.014, 21.909], [4.804, 1.013, 20.324], [7.333, 1.01, 20.523], [1.59, 2.86, 16.665], [4.804, 8.012, 20.322], [3.552, 8.015, 21.906], [3.554, 4.515, 21.911], [7.456, 9.956, 16.972], [6.046, 9.944, 18.461], [0.523, 2.374, 14.856], [0.968, 6.268, 20.803], [6.809, 4.846, 13.413], [-0.171, 4.318, 16.527], [6.218, 6.262, 20.808], [7.332, 8.014, 20.521], [4.804, 4.513, 20.326], [10.055, 1.014, 20.323], [0.21, 8.016, 16.662], [10.101, 6.267, 22.276], [4.374, 8.862, 14.812], [4.554, 1.853, 11.775], [2.448, 4.644, 15.971], [2.082, 8.018, 20.515], [2.083, 1.017, 20.518], [1.017, 0.659, 16.549], [6.217, 2.76, 20.809], [1.001, 0.458, 14.404], [0.966, 9.767, 20.804], [3.207, 2.074, 17.397], [4.662, 1.072, 18.19], [10.096, 9.767, 22.278], [0.969, 2.766, 20.806], [2.407, 2.766, 22.335], [7.552, 4.1, 16.872], [5.931, 6.482, 18.652], [8.498, 6.084, 18.282], [8.644, 2.552, 18.609], [4.843, 9.762, 22.276], [8.805, 4.511, 21.906], [4.849, 2.762, 22.283], [4.851, 6.266, 22.282], [7.653, 9.763, 22.342], [2.083, 4.516, 20.519], [3.974, 7.154, 14.008], [9.431, 4.258, 18.388], [10.055, 4.512, 20.321], [9.544, 7.85, 18.287], [6.515, 1.062, 14.423], [4.795, 10.398, 13.451], [4.557, 8.0, 18.261], [9.0, 3.026, 15.239], [5.737, 1.87, 16.432], [9.868, 9.806, 14.621], [2.752, 7.202, 16.705], [7.197, 2.993, 14.207], [9.911, 0.985, 18.201], [5.163, 7.496, 16.323]]}, "run_times": ["melt and quench of 2 cells with the learned potential PET-MAD, 64 runs (154 atoms): 1,990 to 5,156 s each on 4 vCPUs (AMD EPYC, Intel Xeon).", "r²SCAN relaxation, 127 runs (154 atoms): 94 to 569 s each on 16 vCPUs (AMD EPYC, Intel Xeon).", "HSE06 single point, 4 runs (154 atoms): 332 to 412 s each on 16 vCPUs (AMD EPYC)."]}